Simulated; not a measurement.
{"material": "amorphous Ti₀.₆Sn₀.₄O₂ on GaN", "family": "amorphous insulators on GaN and silicon carbide", "design": {"channel": "GaN", "host": "Ti", "guest": "Sn", "share": 0.4, "nitrogen": 0}, "what": "one periodic stack of amorphous Ti₀.₆Sn₀.₄O₂ and GaN(0001), with two interfaces", "formula": "Ga120Sn15Ti22H18N120O83", "method": "Quenched from the melt with the learned potential PET-MAD, and partly relaxed in r²SCAN with the channel's inner planes held. The barriers use this stack's line-up, HSE06 edges for the channel, and dielectric-dependent PBE0 edges for the vibrating glass. The channel is two mirrored halves, whose backs are capped with hydrogen and face each other across a gap.", "check_against_measurements": {"summary": "Barriers for holes were compared with 18 photoemission values from three groups, mostly of simple oxides on GaN. A change of insulator within one group's values was 0.63 eV off, against 1.03 eV for predicting no change, but among the metal oxides alone it was hardly better than predicting no change. Barriers for electrons failed the same check (1.6 eV off, no better than no change), and oxynitrides, the interface's own dipole and the other properties are unchecked.", "properties": {"barrier for holes": {"bar": "missed, with an error in a change of 0.63 eV, where 0.5 was allowed and predicting no change gives 1.03", "least_change_taken_as_resolved": "0.65 eV"}}, "failed": {"barrier for electrons": "an error in a change of 1.63 eV, against a bar of 0.50 and 1.60 for predicting no change"}}, "known_limit": "Against 12 measured cases on GaN and SiC, ten of this method's conduction edges were within about 0.8 eV, as often high as low. MgO's was about 3 eV too low, and that of an oxide of Al and Ti 1.5 eV too high. So a change in the barrier for electrons between insulators was no better than predicting none.", "caveats": ["By our own rule, a cell is partly crystallised if its cations' strongest Bragg peak is over half a perfect crystal's. Glassy ones have 0.15 to 0.4 of it, and some lie between.", "The hybrid's gaps of these glasses can miss those of real films by about 2 eV either way. Silica's is 9.9 eV against a measured 8.9 (Afanas'ev and Stesmans, 2000), and MgO's barriers on GaN are 2.3 eV for holes and 0.1 for electrons, against a measured 1.2 and 2.8 (Supardan and colleagues, 2019)."], "against_photoemission": "This very pair wasn't compared. In the check's TiO₂ on GaN, the insulator's conduction edge over the channel's valence edge is 0.53 eV above one group's measured value, and the barrier for holes is 0.34 eV above one group's measured value. This design may miss by another amount.", "quench_ps": 13.8, "partly_crystallised": false, "strongest_bragg_peak_of_the_cations": 0.25, "barriers_ev": {"electrons": 0.508, "holes": 1.011}, "r2scan_gap_at_one_k_point_ev": 2.266, "largest_force_left_ev_angstrom": 0.372, "structure_from_learned_potential": {"lattice_angstrom": [[9.567, 5.524, 0.0], [-9.567, 5.524, 0.0], [0.0, 0.0, 46.183]], "sites_fractional": [["Ga", 0.9959, 0.5036, 0.6057], ["Ga", 0.1624, 0.8367, 0.6076], ["Ga", 0.9941, 0.0027, 0.6071], ["Ga", 0.1616, 0.3349, 0.6067], ["Ga", 0.3275, 0.6682, 0.6058], ["Ga", 0.33, 0.168, 0.6056], ["Ga", 0.4921, 0.4985, 0.6059], ["Ga", 0.6576, 0.828, 0.6085], ["Ga", 0.4932, 0.9985, 0.6063], ["Ga", 0.6604, 0.3356, 0.6083], ["Ga", 0.8309, 0.6687, 0.6081], ["Ga", 0.8246, 0.1705, 0.6093], ["N", 0.1629, 0.671, 0.5927], ["N", 0.3283, 0.001, 0.5926], ["N", 0.1615, 0.1673, 0.5932], ["N", 0.3267, 0.5007, 0.5927], ["N", 0.4978, 0.8331, 0.5929], ["N", 0.4959, 0.3345, 0.5929], ["N", 0.6627, 0.6649, 0.5938], ["N", 0.824, 0.0009, 0.5953], ["N", 0.6602, 0.1683, 0.5943], ["N", 0.8258, 0.5008, 0.5934], ["N", 0.9957, 0.8363, 0.5935], ["N", 0.9925, 0.3339, 0.5936], ["Ga", 0.1664, 0.6676, 0.5509], ["Ga", 0.3325, 0.9997, 0.5509], ["Ga", 0.1659, 0.1665, 0.5511], ["Ga", 0.3324, 0.5, 0.5509], ["Ga", 0.5004, 0.8333, 0.5511], ["Ga", 0.5001, 0.3334, 0.551], ["Ga", 0.6668, 0.6667, 0.5515], ["Ga", 0.8316, 0.0002, 0.5522], ["Ga", 0.6663, 0.1672, 0.5518], ["Ga", 0.8318, 0.5002, 0.5514], ["Ga", 0.9997, 0.8336, 0.5515], ["Ga", 0.9987, 0.3331, 0.5514], ["N", 0.0, 0.5, 0.5374], ["N", 0.1667, 0.8333, 0.5374], ["N", 0.0, 0.0, 0.5374], ["N", 0.1667, 0.3333, 0.5374], ["N", 0.3333, 0.6667, 0.5374], ["N", 0.3333, 0.1667, 0.5374], ["N", 0.5, 0.5, 0.5374], ["N", 0.6667, 0.8333, 0.5374], ["N", 0.5, 0.0, 0.5374], ["N", 0.6667, 0.3333, 0.5374], ["N", 0.8333, 0.6667, 0.5374], ["N", 0.8333, 0.1667, 0.5374], ["Ga", 0.0, 0.5, 0.4951], ["Ga", 0.1667, 0.8333, 0.4951], ["Ga", 0.0, 0.0, 0.4951], ["Ga", 0.1667, 0.3333, 0.4951], ["Ga", 0.3333, 0.6667, 0.4951], ["Ga", 0.3333, 0.1667, 0.4951], ["Ga", 0.5, 0.5, 0.4951], ["Ga", 0.6667, 0.8333, 0.4951], ["Ga", 0.5, 0.0, 0.4951], ["Ga", 0.6667, 0.3333, 0.4951], ["Ga", 0.8333, 0.6667, 0.4951], ["Ga", 0.8333, 0.1667, 0.4951], ["N", 0.1667, 0.6667, 0.4812], ["N", 0.3333, 1.0, 0.4812], ["N", 0.1667, 0.1667, 0.4812], ["N", 0.3333, 0.5, 0.4812], ["N", 0.5, 0.8333, 0.4812], ["N", 0.5, 0.3333, 0.4812], ["N", 0.6667, 0.6667, 0.4812], ["N", 0.8333, 1.0, 0.4812], ["N", 0.6667, 0.1667, 0.4812], ["N", 0.8333, 0.5, 0.4812], ["N", 0.0, 0.8333, 0.4812], ["N", 1.0, 0.3333, 0.4812], ["Ga", 0.1667, 0.6667, 0.4388], ["Ga", 0.3333, 1.0, 0.4388], ["Ga", 0.1667, 0.1667, 0.4388], ["Ga", 0.3333, 0.5, 0.4388], ["Ga", 0.5, 0.8333, 0.4388], ["Ga", 0.5, 0.3333, 0.4388], ["Ga", 0.6667, 0.6667, 0.4388], ["Ga", 0.8333, 1.0, 0.4388], ["Ga", 0.6667, 0.1667, 0.4388], ["Ga", 0.8333, 0.5, 0.4388], ["Ga", 0.0, 0.8333, 0.4388], ["Ga", 1.0, 0.3333, 0.4388], ["N", 0.0, 0.5, 0.425], ["N", 0.1667, 0.8333, 0.425], ["N", 0.0, 0.0, 0.425], ["N", 0.1667, 0.3333, 0.425], ["N", 0.3333, 0.6667, 0.425], ["N", 0.3333, 0.1667, 0.425], ["N", 0.5, 0.5, 0.425], ["N", 0.6667, 0.8333, 0.425], ["N", 0.5, 0.0, 0.425], ["N", 0.6667, 0.3333, 0.425], ["N", 0.8333, 0.6667, 0.425], ["N", 0.8333, 0.1667, 0.425], ["Ga", 0.0, 0.5, 0.3826], ["Ga", 0.1667, 0.8333, 0.3826], ["Ga", 0.0, 0.0, 0.3826], ["Ga", 0.1667, 0.3333, 0.3826], ["Ga", 0.3333, 0.6667, 0.3826], ["Ga", 0.3333, 0.1667, 0.3826], ["Ga", 0.5, 0.5, 0.3826], ["Ga", 0.6667, 0.8333, 0.3826], ["Ga", 0.5, 0.0, 0.3826], ["Ga", 0.6667, 0.3333, 0.3826], ["Ga", 0.8333, 0.6667, 0.3826], ["Ga", 0.8333, 0.1667, 0.3826], ["N", 0.1667, 0.6667, 0.3687], ["N", 0.3333, 1.0, 0.3687], ["N", 0.1667, 0.1667, 0.3687], ["N", 0.3333, 0.5, 0.3687], ["N", 0.5, 0.8333, 0.3687], ["N", 0.5, 0.3333, 0.3687], ["N", 0.6667, 0.6667, 0.3687], ["N", 0.8333, 1.0, 0.3687], ["N", 0.6667, 0.1667, 0.3687], ["N", 0.8333, 0.5, 0.3687], ["N", 0.0, 0.8333, 0.3687], ["N", 1.0, 0.3333, 0.3687], ["H", 0.3333, 1.0, 0.3466], ["H", 0.1667, 0.1667, 0.3466], ["H", 0.3333, 0.5, 0.3466], ["H", 0.5, 0.8333, 0.3466], ["H", 0.6667, 0.6667, 0.3466], ["H", 0.6667, 0.1667, 0.3466], ["H", 0.8333, 0.5, 0.3466], ["H", 0.0, 0.8333, 0.3466], ["H", 1.0, 0.3333, 0.3466], ["Ga", 0.005, 0.5001, 0.0026], ["Ga", 0.1719, 0.8351, 0.9999], ["Ga", 0.0061, 0.0002, 0.9997], ["Ga", 0.176, 0.3322, 0.999], ["Ga", 0.3341, 0.6668, 0.0021], ["Ga", 0.3386, 0.1662, 0.0021], ["Ga", 0.5018, 0.5035, 0.9982], ["Ga", 0.6699, 0.8332, 0.9998], ["Ga", 0.5049, 0.0025, 0.0001], ["Ga", 0.6728, 0.3351, 0.0003], ["Ga", 0.8384, 0.6695, 0.0015], ["Ga", 0.8342, 0.1629, 0.0011], ["N", 0.1692, 0.6674, 0.015], ["N", 0.3375, 0.9974, 0.0149], ["N", 0.1711, 0.1651, 0.0143], ["N", 0.3364, 0.5006, 0.0144], ["N", 0.505, 0.8353, 0.0137], ["N", 0.5064, 0.34, 0.0133], ["N", 0.6691, 0.6673, 0.0134], ["N", 0.836, 0.9971, 0.0139], ["N", 0.6702, 0.1686, 0.015], ["N", 0.8367, 0.5014, 0.0145], ["N", 0.0053, 0.8346, 0.0147], ["N", 0.0061, 0.3307, 0.013], ["Ga", 0.1672, 0.6675, 0.0567], ["Ga", 0.3337, 0.9989, 0.0565], ["Ga", 0.1669, 0.1663, 0.0562], ["Ga", 0.3338, 0.4995, 0.0561], ["Ga", 0.5013, 0.8342, 0.0561], ["Ga", 0.5013, 0.3352, 0.0558], ["Ga", 0.6664, 0.6665, 0.0559], ["Ga", 0.8337, 0.9991, 0.0561], ["Ga", 0.6668, 0.1668, 0.0565], ["Ga", 0.8332, 0.5001, 0.0565], ["Ga", 0.0012, 0.834, 0.0563], ["Ga", 0.0013, 0.3326, 0.0559], ["N", 0.0, 0.5, 0.0701], ["N", 0.1667, 0.8333, 0.0701], ["N", 0.0, 0.0, 0.0701], ["N", 0.1667, 0.3333, 0.0701], ["N", 0.3333, 0.6667, 0.0701], ["N", 0.3333, 0.1667, 0.0701], ["N", 0.5, 0.5, 0.0701], ["N", 0.6667, 0.8333, 0.0701], ["N", 0.5, 0.0, 0.0701], ["N", 0.6667, 0.3333, 0.0701], ["N", 0.8333, 0.6667, 0.0701], ["N", 0.8333, 0.1667, 0.0701], ["Ga", 0.0, 0.5, 0.1125], ["Ga", 0.1667, 0.8333, 0.1125], ["Ga", 0.0, 0.0, 0.1125], ["Ga", 0.1667, 0.3333, 0.1125], ["Ga", 0.3333, 0.6667, 0.1125], ["Ga", 0.3333, 0.1667, 0.1125], ["Ga", 0.5, 0.5, 0.1125], ["Ga", 0.6667, 0.8333, 0.1125], ["Ga", 0.5, 0.0, 0.1125], ["Ga", 0.6667, 0.3333, 0.1125], ["Ga", 0.8333, 0.6667, 0.1125], ["Ga", 0.8333, 0.1667, 0.1125], ["N", 0.1667, 0.6667, 0.1263], ["N", 0.3333, 1.0, 0.1263], ["N", 0.1667, 0.1667, 0.1263], ["N", 0.3333, 0.5, 0.1263], ["N", 0.5, 0.8333, 0.1263], ["N", 0.5, 0.3333, 0.1263], ["N", 0.6667, 0.6667, 0.1263], ["N", 0.8333, 1.0, 0.1263], ["N", 0.6667, 0.1667, 0.1263], ["N", 0.8333, 0.5, 0.1263], ["N", 0.0, 0.8333, 0.1263], ["N", 1.0, 0.3333, 0.1263], ["Ga", 0.1667, 0.6667, 0.1687], ["Ga", 0.3333, 1.0, 0.1687], ["Ga", 0.1667, 0.1667, 0.1687], ["Ga", 0.3333, 0.5, 0.1687], ["Ga", 0.5, 0.8333, 0.1687], ["Ga", 0.5, 0.3333, 0.1687], ["Ga", 0.6667, 0.6667, 0.1687], ["Ga", 0.8333, 1.0, 0.1687], ["Ga", 0.6667, 0.1667, 0.1687], ["Ga", 0.8333, 0.5, 0.1687], ["Ga", 0.0, 0.8333, 0.1687], ["Ga", 1.0, 0.3333, 0.1687], ["N", 0.0, 0.5, 0.1826], ["N", 0.1667, 0.8333, 0.1826], ["N", 0.0, 0.0, 0.1826], ["N", 0.1667, 0.3333, 0.1826], ["N", 0.3333, 0.6667, 0.1826], ["N", 0.3333, 0.1667, 0.1826], ["N", 0.5, 0.5, 0.1826], ["N", 0.6667, 0.8333, 0.1826], ["N", 0.5, 0.0, 0.1826], ["N", 0.6667, 0.3333, 0.1826], ["N", 0.8333, 0.6667, 0.1826], ["N", 0.8333, 0.1667, 0.1826], ["Ga", 0.0, 0.5, 0.2249], ["Ga", 0.1667, 0.8333, 0.2249], ["Ga", 0.0, 0.0, 0.2249], ["Ga", 0.1667, 0.3333, 0.2249], ["Ga", 0.3333, 0.6667, 0.2249], ["Ga", 0.3333, 0.1667, 0.2249], ["Ga", 0.5, 0.5, 0.2249], ["Ga", 0.6667, 0.8333, 0.2249], ["Ga", 0.5, 0.0, 0.2249], ["Ga", 0.6667, 0.3333, 0.2249], ["Ga", 0.8333, 0.6667, 0.2249], ["Ga", 0.8333, 0.1667, 0.2249], ["N", 0.1667, 0.6667, 0.2388], ["N", 0.3333, 1.0, 0.2388], ["N", 0.1667, 0.1667, 0.2388], ["N", 0.3333, 0.5, 0.2388], ["N", 0.5, 0.8333, 0.2388], ["N", 0.5, 0.3333, 0.2388], ["N", 0.6667, 0.6667, 0.2388], ["N", 0.8333, 1.0, 0.2388], ["N", 0.6667, 0.1667, 0.2388], ["N", 0.8333, 0.5, 0.2388], ["N", 0.0, 0.8333, 0.2388], ["N", 1.0, 0.3333, 0.2388], ["H", 0.3333, 1.0, 0.2609], ["H", 0.1667, 0.1667, 0.2609], ["H", 0.3333, 0.5, 0.2609], ["H", 0.5, 0.8333, 0.2609], ["H", 0.6667, 0.6667, 0.2609], ["H", 0.6667, 0.1667, 0.2609], ["H", 0.8333, 0.5, 0.2609], ["H", 0.0, 0.8333, 0.2609], ["H", 1.0, 0.3333, 0.2609], ["O", 0.1663, 0.8515, 0.6478], ["Ti", 0.9738, 0.6396, 0.6712], ["O", 0.3791, 0.5401, 0.788], ["O", 0.7616, 0.0921, 0.8134], ["O", 0.0056, 0.0221, 0.8698], ["O", 0.7486, 0.9193, 0.7017], ["O", 0.2575, 0.03, 0.8424], ["O", 0.2905, 0.2235, 0.6966], ["O", 0.6515, 0.1125, 0.7055], ["O", 0.0331, 0.1465, 0.697], ["O", 0.7083, 0.0162, 0.7589], ["O", 0.927, 0.7631, 0.9087], ["O", 0.2291, 0.2367, 0.9015], ["Sn", 0.8587, 0.8549, 0.938], ["O", 0.4787, 0.0501, 0.8055], ["Ti", 0.9498, 0.2018, 0.8237], ["O", 0.7023, 0.3036, 0.8155], ["O", 0.7891, 0.7115, 0.7078], ["Ti", 0.4547, 0.0864, 0.7227], ["O", 0.1181, 0.5768, 0.7509], ["O", 0.2322, 0.3235, 0.9619], ["Ti", 0.5261, 0.1836, 0.9416], ["O", 0.9982, 0.5023, 0.9625], ["O", 0.4988, 0.5322, 0.9583], ["Ti", 0.9961, 0.2315, 0.6694], ["Ti", 0.1254, 0.5157, 0.7097], ["Sn", 0.1703, 0.2064, 0.7316], ["O", 0.5613, 0.2742, 0.7008], ["O", 0.4546, 0.4791, 0.6454], ["O", 0.8541, 0.6877, 0.9613], ["O", 0.8263, 0.8119, 0.8181], ["Sn", 0.7875, 0.9318, 0.7897], ["Sn", 0.3264, 0.863, 0.8994], ["O", 0.9871, 0.0129, 0.6475], ["Sn", 0.4751, 0.3496, 0.674], ["O", 0.694, 0.3232, 0.96], ["O", 0.0258, 0.0261, 0.7476], ["Ti", 0.9421, 0.8532, 0.7331], ["O", 0.8444, 0.5005, 0.6922], ["Sn", 0.448, 0.6351, 0.6716], ["O", 0.5784, 0.811, 0.8001], ["Ti", 0.4608, 0.4338, 0.7838], ["O", 0.0166, 0.8872, 0.6922], ["Sn", 0.0162, 0.6732, 0.9406], ["O", 0.7831, 0.7909, 0.759], ["O", 0.4389, 0.2785, 0.8067], ["Ti", 0.3305, 0.9227, 0.8237], ["Ti", 0.8259, 0.6548, 0.8184], ["O", 0.029, 0.3199, 0.9208], ["Ti", 0.6332, 0.6525, 0.7319], ["O", 0.705, 0.1685, 0.9155], ["Ti", 0.6707, 0.0124, 0.9337], ["O", 0.464, 0.8102, 0.6913], ["O", 0.3934, 0.1548, 0.9655], ["Ti", 0.3401, 0.8452, 0.6693], ["O", 0.9825, 0.0841, 0.803], ["O", 0.3071, 0.2715, 0.7655], ["O", 0.0066, 0.7489, 0.8491], ["O", 0.0419, 0.7751, 0.7405], ["Sn", 0.1859, 0.0327, 0.6719], ["O", 0.1754, 0.8249, 0.9605], ["O", 0.828, 0.9951, 0.9147], ["O", 0.1452, 0.6728, 0.6911], ["Ti", 0.3547, 0.1228, 0.7777], ["Sn", 0.871, 0.3292, 0.9376], ["O", 0.215, 0.9394, 0.7913], ["Sn", 0.1253, 0.7417, 0.7739], ["O", 0.9463, 0.6367, 0.7951], ["O", 0.3415, 0.6703, 0.9624], ["O", 0.8203, 0.1905, 0.6501], ["O", 0.8723, 0.4931, 0.915], ["O", 0.8218, 0.1504, 0.9616], ["Ti", 0.362, 0.1744, 0.8905], ["O", 0.204, 0.9679, 0.8955], ["O", 0.8558, 0.6985, 0.6482], ["Ti", 0.6191, 0.9424, 0.7212], ["O", 0.0092, 0.0002, 0.9604], ["Ti", 0.3468, 0.3783, 0.9319], ["O", 0.645, 0.7837, 0.6484], ["O", 0.4634, 0.9665, 0.6448], ["O", 0.3277, 0.985, 0.6909], ["O", 0.5285, 0.5435, 0.6973], ["Ti", 0.0206, 0.3947, 0.7679], ["Sn", 0.7445, 0.2951, 0.6816], ["O", 0.6306, 0.5247, 0.8094], ["O", 0.5239, 0.7333, 0.742], ["O", 0.4685, 0.3044, 0.9202], ["Sn", 0.9194, 0.6114, 0.8805], ["O", 0.2941, 0.0689, 0.7407], ["Sn", 0.6731, 0.1611, 0.7839], ["O", 0.3746, 0.5377, 0.9134], ["O", 0.2922, 0.7573, 0.7958], ["O", 0.3263, 0.6761, 0.6453], ["O", 0.0425, 0.3722, 0.8054], ["O", 0.4958, 0.8455, 0.9164], ["Ti", 0.4673, 0.6773, 0.9392], ["O", 0.2715, 0.5159, 0.6968], ["O", 0.9839, 0.5352, 0.6439], ["O", 0.139, 0.3237, 0.6458], ["Ti", 0.5993, 0.3613, 0.8316], ["O", 0.7627, 0.5245, 0.8531], ["O", 0.5349, 0.1895, 0.7597], ["Ti", 0.4336, 0.7203, 0.7788], ["O", 0.4433, 0.0703, 0.9081], ["O", 0.4518, 0.9356, 0.7382], ["Sn", 0.8263, 0.8413, 0.6716], ["O", 0.6406, 0.3374, 0.6482], ["O", 0.1328, 0.6905, 0.9041], ["Sn", 0.0148, 0.1695, 0.8962], ["O", 0.3548, 0.8539, 0.8576], ["O", 0.6693, 0.8271, 0.9569], ["O", 0.8402, 0.3087, 0.7619], ["O", 0.5415, 0.0236, 0.9603], ["O", 0.3337, 0.1774, 0.6456], ["O", 0.9724, 0.2436, 0.8614], ["O", 0.9687, 0.3572, 0.6925], ["Ti", 0.0985, 0.9355, 0.8631], ["O", 0.109, 0.3443, 0.7414], ["O", 0.5751, 0.4984, 0.7528], ["O", 0.4862, 0.2699, 0.8635]]}, "structure_after_r2scan": {"lattice_angstrom": [[9.567, 5.524, 0.0], [-9.567, 5.524, 0.0], [0.0, 0.0, 46.183]], "sites_fractional": [["Ga", 0.0008, 0.5029, 0.6051], ["Ga", 0.1675, 0.8355, 0.6078], ["Ga", 0.993, 0.9994, 0.6069], ["Ga", 0.1635, 0.3313, 0.6065], ["Ga", 0.331, 0.6663, 0.6057], ["Ga", 0.3328, 0.1653, 0.6065], ["Ga", 0.4961, 0.4958, 0.6061], ["Ga", 0.6602, 0.8248, 0.6088], ["Ga", 0.4978, 0.9969, 0.6064], ["Ga", 0.6653, 0.3339, 0.6081], ["Ga", 0.8344, 0.6651, 0.6077], ["Ga", 0.8281, 0.1677, 0.6093], ["N", 0.1677, 0.6707, 0.5925], ["N", 0.3328, 0.9999, 0.5929], ["N", 0.1637, 0.1635, 0.5936], ["N", 0.3297, 0.4978, 0.5931], ["N", 0.5008, 0.8309, 0.5929], ["N", 0.499, 0.3314, 0.5932], ["N", 0.6659, 0.6623, 0.5936], ["N", 0.8245, 0.9981, 0.5945], ["N", 0.6641, 0.1672, 0.5943], ["N", 0.8303, 0.4988, 0.5931], ["N", 0.9994, 0.8351, 0.5939], ["N", 0.9962, 0.3322, 0.5936], ["Ga", 0.1672, 0.668, 0.5508], ["Ga", 0.3331, 0.9997, 0.5512], ["Ga", 0.1663, 0.1659, 0.5513], ["Ga", 0.3327, 0.4997, 0.551], ["Ga", 0.5009, 0.8333, 0.5512], ["Ga", 0.5003, 0.333, 0.5512], ["Ga", 0.6671, 0.6665, 0.5515], ["Ga", 0.8313, 0.9998, 0.552], ["Ga", 0.6668, 0.167, 0.5518], ["Ga", 0.8323, 0.4999, 0.5512], ["Ga", 0.0003, 0.8336, 0.5516], ["Ga", 0.9991, 0.3327, 0.5514], ["N", 0.0, 0.5, 0.5374], ["N", 0.1667, 0.8333, 0.5374], ["N", 0.0, 0.0, 0.5374], ["N", 0.1667, 0.3333, 0.5374], ["N", 0.3333, 0.6667, 0.5374], ["N", 0.3333, 0.1667, 0.5374], ["N", 0.5, 0.5, 0.5374], ["N", 0.6667, 0.8333, 0.5374], ["N", 0.5, 0.0, 0.5374], ["N", 0.6667, 0.3333, 0.5374], ["N", 0.8333, 0.6667, 0.5374], ["N", 0.8333, 0.1667, 0.5374], ["Ga", 0.0, 0.5, 0.4951], ["Ga", 0.1667, 0.8333, 0.4951], ["Ga", 0.0, 0.0, 0.4951], ["Ga", 0.1667, 0.3333, 0.4951], ["Ga", 0.3333, 0.6667, 0.4951], ["Ga", 0.3333, 0.1667, 0.4951], ["Ga", 0.5, 0.5, 0.4951], ["Ga", 0.6667, 0.8333, 0.4951], ["Ga", 0.5, 0.0, 0.4951], ["Ga", 0.6667, 0.3333, 0.4951], ["Ga", 0.8333, 0.6667, 0.4951], ["Ga", 0.8333, 0.1667, 0.4951], ["N", 0.1667, 0.6667, 0.4812], ["N", 0.3333, 1.0, 0.4812], ["N", 0.1667, 0.1667, 0.4812], ["N", 0.3333, 0.5, 0.4812], ["N", 0.5, 0.8333, 0.4812], ["N", 0.5, 0.3333, 0.4812], ["N", 0.6667, 0.6667, 0.4812], ["N", 0.8333, 1.0, 0.4812], ["N", 0.6667, 0.1667, 0.4812], ["N", 0.8333, 0.5, 0.4812], ["N", 0.0, 0.8333, 0.4812], ["N", 1.0, 0.3333, 0.4812], ["Ga", 0.1667, 0.6667, 0.4388], ["Ga", 0.3333, 1.0, 0.4388], ["Ga", 0.1667, 0.1667, 0.4388], ["Ga", 0.3333, 0.5, 0.4388], ["Ga", 0.5, 0.8333, 0.4388], ["Ga", 0.5, 0.3333, 0.4388], ["Ga", 0.6667, 0.6667, 0.4388], ["Ga", 0.8333, 1.0, 0.4388], ["Ga", 0.6667, 0.1667, 0.4388], ["Ga", 0.8333, 0.5, 0.4388], ["Ga", 0.0, 0.8333, 0.4388], ["Ga", 1.0, 0.3333, 0.4388], ["N", 0.0, 0.5, 0.425], ["N", 0.1667, 0.8333, 0.425], ["N", 0.0, 0.0, 0.425], ["N", 0.1667, 0.3333, 0.425], ["N", 0.3333, 0.6667, 0.425], ["N", 0.3333, 0.1667, 0.425], ["N", 0.5, 0.5, 0.425], ["N", 0.6667, 0.8333, 0.425], ["N", 0.5, 0.0, 0.425], ["N", 0.6667, 0.3333, 0.425], ["N", 0.8333, 0.6667, 0.425], ["N", 0.8333, 0.1667, 0.425], ["Ga", 0.0, 0.5, 0.3826], ["Ga", 0.1667, 0.8333, 0.3826], ["Ga", 0.0, 0.0, 0.3826], ["Ga", 0.1667, 0.3333, 0.3826], ["Ga", 0.3333, 0.6667, 0.3826], ["Ga", 0.3333, 0.1667, 0.3826], ["Ga", 0.5, 0.5, 0.3826], ["Ga", 0.6667, 0.8333, 0.3826], ["Ga", 0.5, 0.0, 0.3826], ["Ga", 0.6667, 0.3333, 0.3826], ["Ga", 0.8333, 0.6667, 0.3826], ["Ga", 0.8333, 0.1667, 0.3826], ["N", 0.1667, 0.6667, 0.3687], ["N", 0.3333, 1.0, 0.3687], ["N", 0.1667, 0.1667, 0.3687], ["N", 0.3333, 0.5, 0.3687], ["N", 0.5, 0.8333, 0.3687], ["N", 0.5, 0.3333, 0.3687], ["N", 0.6667, 0.6667, 0.3687], ["N", 0.8333, 1.0, 0.3687], ["N", 0.6667, 0.1667, 0.3687], ["N", 0.8333, 0.5, 0.3687], ["N", 0.0, 0.8333, 0.3687], ["N", 1.0, 0.3333, 0.3687], ["H", 0.3333, 1.0, 0.3466], ["H", 0.1667, 0.1667, 0.3466], ["H", 0.3333, 0.5, 0.3466], ["H", 0.5, 0.8333, 0.3466], ["H", 0.6667, 0.6667, 0.3466], ["H", 0.6667, 0.1667, 0.3466], ["H", 0.8333, 0.5, 0.3466], ["H", 0.0, 0.8333, 0.3466], ["H", 1.0, 0.3333, 0.3466], ["Ga", 0.0026, 0.5006, 0.0023], ["Ga", 0.1688, 0.8354, 0.0004], ["Ga", 0.0044, 0.0014, 1.0], ["Ga", 0.1737, 0.3333, 0.9992], ["Ga", 0.3322, 0.6678, 0.0019], ["Ga", 0.3366, 0.1671, 0.0028], ["Ga", 0.4998, 0.5055, 0.9982], ["Ga", 0.6676, 0.835, 0.9995], ["Ga", 0.5028, 0.0037, 0.0], ["Ga", 0.671, 0.3365, 0.0002], ["Ga", 0.8356, 0.6711, 0.0017], ["Ga", 0.8323, 0.1643, 0.0002], ["N", 0.1672, 0.6676, 0.0149], ["N", 0.3359, 0.9981, 0.0149], ["N", 0.1693, 0.1665, 0.0145], ["N", 0.3348, 0.502, 0.0143], ["N", 0.5031, 0.8364, 0.0135], ["N", 0.5052, 0.3416, 0.0133], ["N", 0.6668, 0.6694, 0.0134], ["N", 0.8339, 0.9989, 0.0136], ["N", 0.6688, 0.1697, 0.0146], ["N", 0.8349, 0.5029, 0.0144], ["N", 0.003, 0.8357, 0.0149], ["N", 0.0036, 0.3313, 0.0128], ["Ga", 0.1669, 0.6673, 0.0567], ["Ga", 0.3336, 0.9989, 0.0566], ["Ga", 0.1665, 0.1665, 0.0564], ["Ga", 0.3336, 0.4998, 0.0562], ["Ga", 0.501, 0.8343, 0.056], ["Ga", 0.5015, 0.3356, 0.0559], ["Ga", 0.6661, 0.6669, 0.0559], ["Ga", 0.8333, 0.9995, 0.0559], ["Ga", 0.6667, 0.167, 0.0564], ["Ga", 0.833, 0.5002, 0.0565], ["Ga", 0.0009, 0.8341, 0.0565], ["Ga", 0.0008, 0.3325, 0.0558], ["N", 0.0, 0.5, 0.0701], ["N", 0.1667, 0.8333, 0.0701], ["N", 0.0, 0.0, 0.0701], ["N", 0.1667, 0.3333, 0.0701], ["N", 0.3333, 0.6667, 0.0701], ["N", 0.3333, 0.1667, 0.0701], ["N", 0.5, 0.5, 0.0701], ["N", 0.6667, 0.8333, 0.0701], ["N", 0.5, 0.0, 0.0701], ["N", 0.6667, 0.3333, 0.0701], ["N", 0.8333, 0.6667, 0.0701], ["N", 0.8333, 0.1667, 0.0701], ["Ga", 0.0, 0.5, 0.1125], ["Ga", 0.1667, 0.8333, 0.1125], ["Ga", 0.0, 0.0, 0.1125], ["Ga", 0.1667, 0.3333, 0.1125], ["Ga", 0.3333, 0.6667, 0.1125], ["Ga", 0.3333, 0.1667, 0.1125], ["Ga", 0.5, 0.5, 0.1125], ["Ga", 0.6667, 0.8333, 0.1125], ["Ga", 0.5, 0.0, 0.1125], ["Ga", 0.6667, 0.3333, 0.1125], ["Ga", 0.8333, 0.6667, 0.1125], ["Ga", 0.8333, 0.1667, 0.1125], ["N", 0.1667, 0.6667, 0.1263], ["N", 0.3333, 1.0, 0.1263], ["N", 0.1667, 0.1667, 0.1263], ["N", 0.3333, 0.5, 0.1263], ["N", 0.5, 0.8333, 0.1263], ["N", 0.5, 0.3333, 0.1263], ["N", 0.6667, 0.6667, 0.1263], ["N", 0.8333, 1.0, 0.1263], ["N", 0.6667, 0.1667, 0.1263], ["N", 0.8333, 0.5, 0.1263], ["N", 0.0, 0.8333, 0.1263], ["N", 1.0, 0.3333, 0.1263], ["Ga", 0.1667, 0.6667, 0.1687], ["Ga", 0.3333, 1.0, 0.1687], ["Ga", 0.1667, 0.1667, 0.1687], ["Ga", 0.3333, 0.5, 0.1687], ["Ga", 0.5, 0.8333, 0.1687], ["Ga", 0.5, 0.3333, 0.1687], ["Ga", 0.6667, 0.6667, 0.1687], ["Ga", 0.8333, 1.0, 0.1687], ["Ga", 0.6667, 0.1667, 0.1687], ["Ga", 0.8333, 0.5, 0.1687], ["Ga", 0.0, 0.8333, 0.1687], ["Ga", 1.0, 0.3333, 0.1687], ["N", 0.0, 0.5, 0.1826], ["N", 0.1667, 0.8333, 0.1826], ["N", 0.0, 0.0, 0.1826], ["N", 0.1667, 0.3333, 0.1826], ["N", 0.3333, 0.6667, 0.1826], ["N", 0.3333, 0.1667, 0.1826], ["N", 0.5, 0.5, 0.1826], ["N", 0.6667, 0.8333, 0.1826], ["N", 0.5, 0.0, 0.1826], ["N", 0.6667, 0.3333, 0.1826], ["N", 0.8333, 0.6667, 0.1826], ["N", 0.8333, 0.1667, 0.1826], ["Ga", 0.0, 0.5, 0.2249], ["Ga", 0.1667, 0.8333, 0.2249], ["Ga", 0.0, 0.0, 0.2249], ["Ga", 0.1667, 0.3333, 0.2249], ["Ga", 0.3333, 0.6667, 0.2249], ["Ga", 0.3333, 0.1667, 0.2249], ["Ga", 0.5, 0.5, 0.2249], ["Ga", 0.6667, 0.8333, 0.2249], ["Ga", 0.5, 0.0, 0.2249], ["Ga", 0.6667, 0.3333, 0.2249], ["Ga", 0.8333, 0.6667, 0.2249], ["Ga", 0.8333, 0.1667, 0.2249], ["N", 0.1667, 0.6667, 0.2388], ["N", 0.3333, 1.0, 0.2388], ["N", 0.1667, 0.1667, 0.2388], ["N", 0.3333, 0.5, 0.2388], ["N", 0.5, 0.8333, 0.2388], ["N", 0.5, 0.3333, 0.2388], ["N", 0.6667, 0.6667, 0.2388], ["N", 0.8333, 1.0, 0.2388], ["N", 0.6667, 0.1667, 0.2388], ["N", 0.8333, 0.5, 0.2388], ["N", 0.0, 0.8333, 0.2388], ["N", 1.0, 0.3333, 0.2388], ["H", 0.3333, 1.0, 0.2609], ["H", 0.1667, 0.1667, 0.2609], ["H", 0.3333, 0.5, 0.2609], ["H", 0.5, 0.8333, 0.2609], ["H", 0.6667, 0.6667, 0.2609], ["H", 0.6667, 0.1667, 0.2609], ["H", 0.8333, 0.5, 0.2609], ["H", 0.0, 0.8333, 0.2609], ["H", 1.0, 0.3333, 0.2609], ["O", 0.1835, 0.8511, 0.648], ["Ti", 0.9986, 0.6472, 0.671], ["O", 0.4126, 0.515, 0.7905], ["O", 0.8072, 0.068, 0.8115], ["O", 0.0496, 0.0793, 0.8598], ["O", 0.7771, 0.9201, 0.7011], ["O", 0.2701, 0.0148, 0.8234], ["O", 0.3405, 0.2229, 0.7004], ["O", 0.6718, 0.1031, 0.7057], ["O", 0.0914, 0.1222, 0.6933], ["O", 0.7291, 0.9952, 0.7586], ["O", 0.9287, 0.7739, 0.9096], ["O", 0.2215, 0.2412, 0.9028], ["Sn", 0.8554, 0.8617, 0.938], ["O", 0.5012, 0.0075, 0.8043], ["Ti", 0.9859, 0.167, 0.828], ["O", 0.7125, 0.2602, 0.8207], ["O", 0.7942, 0.692, 0.7057], ["Ti", 0.4862, 0.0869, 0.7231], ["O", 0.1326, 0.5366, 0.7478], ["O", 0.2249, 0.3279, 0.9616], ["Ti", 0.5145, 0.1893, 0.9413], ["O", 0.9897, 0.5023, 0.9624], ["O", 0.4948, 0.5375, 0.9583], ["Ti", 0.0043, 0.1898, 0.6692], ["Ti", 0.1184, 0.5018, 0.7053], ["Sn", 0.2042, 0.1765, 0.7336], ["O", 0.5993, 0.276, 0.701], ["O", 0.4614, 0.4681, 0.6456], ["O", 0.8466, 0.6919, 0.9615], ["O", 0.8283, 0.7749, 0.8166], ["Sn", 0.8131, 0.907, 0.7884], ["Sn", 0.3256, 0.87, 0.8951], ["O", 0.961, 0.0029, 0.6469], ["Sn", 0.5015, 0.3457, 0.674], ["O", 0.6865, 0.3257, 0.9596], ["O", 0.044, 0.9957, 0.7469], ["Ti", 0.9538, 0.8258, 0.7307], ["O", 0.8983, 0.4936, 0.6939], ["Sn", 0.4515, 0.6195, 0.6714], ["O", 0.6023, 0.7946, 0.7999], ["Ti", 0.4898, 0.4073, 0.7839], ["O", 0.0277, 0.8599, 0.6894], ["Sn", 0.0071, 0.6749, 0.9415], ["O", 0.7977, 0.7656, 0.7573], ["O", 0.4722, 0.2559, 0.8077], ["Ti", 0.3408, 0.8792, 0.8175], ["Ti", 0.8505, 0.6299, 0.8171], ["O", 0.0173, 0.3239, 0.9192], ["Ti", 0.6426, 0.628, 0.7315], ["O", 0.6884, 0.1705, 0.9151], ["Ti", 0.6606, 0.017, 0.9337], ["O", 0.4825, 0.7996, 0.6911], ["O", 0.3841, 0.1591, 0.9657], ["Ti", 0.362, 0.8419, 0.6695], ["O", 0.0196, 0.0268, 0.8082], ["O", 0.3245, 0.2455, 0.7702], ["O", 0.0235, 0.7664, 0.8461], ["O", 0.0361, 0.7294, 0.7382], ["Sn", 0.2086, 0.0289, 0.675], ["O", 0.1658, 0.8252, 0.961], ["O", 0.8317, 0.9997, 0.9127], ["O", 0.1677, 0.6759, 0.6901], ["Ti", 0.3752, 0.0977, 0.7801], ["Sn", 0.8612, 0.3348, 0.936], ["O", 0.2444, 0.8937, 0.7822], ["Sn", 0.1383, 0.6992, 0.7687], ["O", 0.9784, 0.6127, 0.7957], ["O", 0.3384, 0.6747, 0.9622], ["O", 0.8313, 0.1847, 0.6498], ["O", 0.8782, 0.5081, 0.9138], ["O", 0.8137, 0.1537, 0.9605], ["Ti", 0.3474, 0.1746, 0.8891], ["O", 0.2152, 0.991, 0.8777], ["O", 0.8629, 0.6865, 0.6477], ["Ti", 0.6392, 0.9344, 0.7209], ["O", 0.0054, 0.0038, 0.9607], ["Ti", 0.3433, 0.3825, 0.9324], ["O", 0.6467, 0.7682, 0.6482], ["O", 0.483, 0.9669, 0.6452], ["O", 0.3487, 0.9791, 0.6922], ["O", 0.5346, 0.5295, 0.6974], ["Ti", 0.0506, 0.3574, 0.7689], ["Sn", 0.7732, 0.2881, 0.6811], ["O", 0.6632, 0.4929, 0.808], ["O", 0.5383, 0.7122, 0.7422], ["O", 0.4638, 0.3088, 0.9202], ["Sn", 0.945, 0.6435, 0.8803], ["O", 0.3189, 0.0625, 0.7416], ["Sn", 0.6987, 0.1358, 0.7859], ["O", 0.3699, 0.5403, 0.9132], ["O", 0.3046, 0.7122, 0.7939], ["O", 0.3372, 0.6728, 0.6453], ["O", 0.0842, 0.3219, 0.8054], ["O", 0.4908, 0.8508, 0.9151], ["Ti", 0.4626, 0.6809, 0.9386], ["O", 0.2685, 0.5011, 0.6949], ["O", 0.0067, 0.5436, 0.6432], ["O", 0.1341, 0.301, 0.6456], ["Ti", 0.622, 0.3388, 0.8336], ["O", 0.7976, 0.5188, 0.853], ["O", 0.5584, 0.1708, 0.762], ["Ti", 0.4579, 0.6901, 0.7795], ["O", 0.4114, 0.0618, 0.9106], ["O", 0.4761, 0.9299, 0.7367], ["Sn", 0.8293, 0.8253, 0.6705], ["O", 0.6622, 0.3423, 0.6485], ["O", 0.1341, 0.7092, 0.9037], ["Sn", 0.0114, 0.1754, 0.895], ["O", 0.3511, 0.8354, 0.8553], ["O", 0.6654, 0.8339, 0.9562], ["O", 0.8684, 0.2865, 0.7662], ["O", 0.5334, 0.0241, 0.96], ["O", 0.3445, 0.1716, 0.6467], ["O", 0.9513, 0.2371, 0.8606], ["O", 0.9751, 0.3135, 0.6937], ["Ti", 0.1058, 0.9635, 0.8408], ["O", 0.1175, 0.2898, 0.7429], ["O", 0.5927, 0.471, 0.7512], ["O", 0.482, 0.2621, 0.8636]]}, "definitions": "The barrier for holes is the channel's valence edge less the insulator's, and that for electrons is the insulator's conduction edge less the channel's. By our own rule, the glass's valence edge passes over one filled level for every 20 anions, which in oxides usually puts it 0.2 to 0.7 eV under the highest, and with nitrogen can put it further. Its conduction edge passes over up to as many empty levels that are spread over fewer than ten atoms.", "run_times": ["r²SCAN and HSE06 on the channel's crystal (4 atoms): 11 s on 16 vCPUs (Intel Xeon).", "melt, quench and vibrations of the glass with PET-MAD, 6 runs (105 atoms): 1,969 to 2,118 s each on 4 vCPUs (AMD EPYC).", "r²SCAN relaxation of the glass in the DFT code, 6 runs (105 atoms): 303 to 502 s each on 16 vCPUs (Intel Xeon).", "levels of the glass in the DFT code, once with HSE06 and twice with dielectric-dependent PBE0, 6 runs (105 atoms): 465 to 864 s each on 16 vCPUs (Intel Xeon).", "melt and quench of the insulator on the channel with PET-MAD, 10 runs (288 atoms): 714 to 1,967 s each on 16 vCPUs (AMD EPYC, Intel Xeon).", "r²SCAN relaxation of the stack in the DFT code, 10 runs (378 atoms): 444 to 991 s each on 16 vCPUs (Intel Xeon)."]}